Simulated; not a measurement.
{"formula": "K2PdC2", "space_group": "P-3m1", "property": "lattice thermal conductivity", "of": {"temperature_K": 600}, "method": {"name": "the phonons' Boltzmann equation with three-phonon, four-phonon and isotope scattering, and wave-like tunnelling between branches, on forces from r²SCAN", "program": "The DFT code, phono3py 4.13 and FourPhonon 1.3, with our own scripts for the force constants", "known_error": "In our tests near 300 K, some in PBEsol, crystals that were too anharmonic for this method or had imaginary modes came out at 0.3 to 4 times the measured value."}, "notes": ["The crystal is taken as perfectly ordered, and any mixing of its elements on one kind of site, as in a solid solution, would usually lower the conductivity, and greatly if their masses differ widely.", "Wavevectors q are in the reciprocal axes of the conventional cell.", "The remaining notes are on the crystal's structure and ground state.", "In an intermetallic compound, boride, carbide or silicide of a transition metal, the gap in r²SCAN can be too wide as well as too narrow."], "caution": "Some of these results are doubtful; see the notes after them.", "values": {"conductivity_W_per_m_K": null}, "structure": {"cell": {"a": 5.113, "c": 5.26}, "sites": [["K", "2d", "1/3", "2/3", 0.2826], ["Pd", "1a", 0, 0, 0], ["C", "2c", 0, 0, 0.38]], "relaxed_in": "r²SCAN", "starting_structure": "a calculated one from the Materials Project"}, "ground_state": {"method": "r²SCAN", "program": "dft", "energy_above_hull_meV_per_atom": 0, "magnetic_order": "none"}, "notes_on_the_results": {"notes": ["The conductivity isn't settled, since the calculation gives its phonons a mean width of 9.5% of their frequencies, which is too wide for the method, whose limit is 8%. That width may be the method's error, since the crystal has stiff bonds, with phonons up to 1868 cm⁻¹, and where such bonds swing, as in a molecular ion, this method can overstate four-phonon scattering. Without four-phonon scattering, whose calculated rates are unsure once they are so high, the mean width would be 4.2%. The fitted force constants give no imaginary phonon.", "The solution itself came to 3.00 W/(m K), as a mean over directions. That and the figures below may be far off, and count as no values. In our tests, crystals that were too anharmonic mostly came out at 0.4 to 0.9 times their measured conductivities, but CuI at 4 times. The force constants were fitted to the forces in 114 randomly displaced supercells, with Born charges found by perturbation theory with r²SCAN.", "By direction, the solution came to 0.95 W/(m K) in the plane of a and b, and 7.10 along c.", "The heat capacity is 1.60 MJ/(m³ K). In displacements as large as classical thermal motion's, the cubic forces are 28% of the harmonic ones. The strongest bonds set that figure, which says little of a loosely held atom. Over all the modes, most of which carry little heat, the phonons' widths are on average 9.5% of their frequencies, and would be 4.2% without four-phonon scattering. Four-phonon collisions make 32% of the scattering of those that carry the heat.", "Half of the heat is carried by phonons below 71 cm⁻¹, and nine tenths below 247, in a spectrum that reaches 1868 and whose widest gap runs from 570 to 1842. Half is carried by free paths of over 8.0 nm, in modes that hold 3.0% of the heat capacity. Half is carried by phonons that are faster than 5.4 km/s, and half by those that live longer than 2.2 ps. These medians follow whichever modes still carry the heat, so more scattering can raise them. Those figures are of the mean over directions. In the worst one, half of the heat is carried by modes that hold 0.67% of the heat capacity, and the carriers' velocities have a median component that way of 1.5 km/s, and their lifetimes a median of 4.6 ps. In the best, those are 1.8%, 6.2 km/s and 1.6 ps.", "By frequency, in steps of 50 cm⁻¹ from zero, the shares of the heat are 23, 39, 10, 16, 3, 4, 1 and 1%, with 4% above 400. By branch, counted from the lowest at each wavevector, the first 6 carry 7, 18, 25, 11, 2 and 6%, and the other 9 together 31%.", "These are the 8 modes with the largest shares of the heat on this mesh of 2,925 wavevectors, each with its number of equivalent wavevectors, its frequency, speed and lifetime, and their joint share: branch 3 at q = (1/15, 0, 0), ×6, 19 cm⁻¹, 3.7 km/s, 31 ps, 2.1%; branch 3 at q = (2/5, 1/15, 1/13), ×12, 66 cm⁻¹, 8.2 km/s, 3.5 ps, 1.5%; branch 2 at q = (1/15, 0, 0), ×6, 10 cm⁻¹, 2.0 km/s, 69 ps, 1.4%; branch 3 at q = (1/15, 0, 1/13), ×6, 41 cm⁻¹, 5.9 km/s, 7.9 ps, 1.2%; branch 3 at q = (1/3, 1/15, 1/13), ×12, 67 cm⁻¹, 7.7 km/s, 3.2 ps, 1.2%; branch 3 at q = (0, 1/15, 1/13), ×6, 41 cm⁻¹, 5.9 km/s, 7.6 ps, 1.1%; branch 3 at q = (1/15, 1/15, 1/13), ×12, 42 cm⁻¹, 4.8 km/s, 6.1 ps, 1.0%; branch 2 at q = (1/5, 1/3, 1/13), ×12, 65 cm⁻¹, 8.3 km/s, 2.3 ps, 1.0%. The modes nearest Γ also stand for the longer waves that the mesh misses, so their shares, and those of the lowest frequencies, depend on the mesh. The four-phonon rates are sampled at random, so the lifetime and share of a mode that is scattered mostly that way can be far off.", "It would be 1% higher with one isotope of each element, and 4% lower by relaxation times, which treat every collision as resisting the flow. Tunnelling between modes gives 11% of it, or 0.34 W/(m K), which is left out of the shares of the heat above. Our own correction for the longest sound waves, which phono3py's mesh samples poorly, gives 3% of the conductivity. In grains of 100 nm, whose walls scatter every phonon, it is 2.68 W/(m K), or 89% as much. That includes 0.35 W/(m K) of tunnelling, which was calculated again with the walls' scattering added to the modes' widths. Of the heat in those grains, tunnelling aside, half is carried below 73 cm⁻¹ and nine tenths below 268, and the lowest three branches carry 46%. With tunnelling, the conductivity within such a grain is 0.79 W/(m K) along a, 0.79 along b and 6.46 along c. Tunnelling isn't calculated again for the mean value with one isotope of each element, but is held at 0.34 W/(m K). No value is given without four-phonon scattering, since it came out over three times as high or unphysical, as can happen where a mode has almost no three-phonon decay on the mesh.", "By the fitted force constants, the lowest optical mode at Γ is 55 cm⁻¹, moving the atoms mostly along c, with 63% of its kinetic energy on K and 30% on Pd; and the lowest mode of the waves that double the cell, at M, is 32 cm⁻¹, moving the atoms mostly along c, with 80% of its kinetic energy on Pd and 19% on C. Under 40 cm⁻¹ the fit can be off by tens of cm⁻¹, and can hide a weak instability. A mode can be low because its atoms are heavy, so these shares needn't show which atom is held most loosely.", "At 600 K its phonons are strongly damped. Heat then also shifts their frequencies, which is left out, and can change the value by a third or more. The widths and the four-phonon share may be too high, and the conductivity too low, since the crystal has stiff bonds, with phonons up to 1868 cm⁻¹, and where such bonds swing, as in a molecular ion, this method can overstate four-phonon scattering.", "A separate calculation of its harmonic spectrum, by frozen waves, found no imaginary mode at its own wavevectors."]}, "run_times": {"this_property": ["Drawing of randomly displaced supercells: 1 s on 4 vCPUs (AMD EPYC).", "r²SCAN single point, 100 runs: from 8 s (20 atoms, 16 k-points) to 49 s (30 atoms, 2×2×2 k-mesh) on 4 vCPUs, summing to 30 min.", "r²SCAN single point, 16 runs (30 atoms): from 7 s (16 k-points) to 21 s (36 k-points) on 16 vCPUs, summing to 3.7 min.", "r²SCAN single point, 2 runs (30 atoms, 16 k-points): 3 s each on one H100 GPU.", "r²SCAN DFPT permittivity and Born charges with their ground state (5 atoms, 135 k-points, 675-point k-mesh for the density and further k-points of its own for the field's response): 51 s on 4 vCPUs (AMD EPYC 9R14).", "phono3py and FourPhonon, phonon Boltzmann transport with three-phonon scattering and randomly sampled four-phonon processes, after a fit of force constants to given forces (5 atoms, 2,925 three-phonon q-points): 3.9 min on 16 vCPUs (AMD EPYC).", "Together these used 4.0 vCPU-hours and 6 s of an H100."]}}